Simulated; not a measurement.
{"formula": "Rb2ZnH4", "space_group": "Pnma", "property": "large polarons", "method": {"name": "r²SCAN, by Fröhlich's model and Feynman's solution of it, from the band masses, the Born charges and the vibrations at Γ", "program": "dft", "known_error": "In our tests on six simple semiconductors and halides, the electrons' coupling lay within 20% of the value that follows from measurements in five (listed by Devreese, arXiv:cond-mat/0004497) and was half of it in CuCl (whose measured phonon we took from memory), and holes, edges of d or f bands and compounds of Pb, Bi or Po weren't tested."}, "notes": ["Masses are in electron masses, at the polar phonons' energy from each band edge, and α is the Fröhlich coupling. The model leaves out short-range forces, which can trap a carrier whatever its α.", "Here k is in the reciprocal vectors of the cell that is given.", "The remaining notes are on the crystal's structure and ground state.", "The gap in r²SCAN is typically 20 to 30% too narrow, by our tests."], "structure": {"cell": {"a": 8.142, "b": 5.997, "c": 10.55}, "sites": [["Rb", "4c", 0.0172, 0.25, 0.185], ["Rb", "4c", 0.3407, 0.25, 0.9045], ["Zn", "4c", 0.2578, 0.25, 0.5825], ["H", "4c", 0.1949, 0.25, 0.4337], ["H", "4c", 0.459, 0.25, 0.5937], ["H", "8d", 0.1835, 0.0261, 0.652]], "relaxed_in": "r²SCAN", "starting_structure": "a calculated one from the Materials Project"}, "values": {"electron_frohlich_coupling": null, "electron_polaron_binding_meV": null, "electron_polaron_mass_m_e": null, "hole_frohlich_coupling": 6.29, "hole_polaron_binding_meV": null, "hole_polaron_mass_m_e": null, "mean_longitudinal_polar_phonon_meV": 49}, "ground_state": {"method": "r²SCAN", "program": "dft", "energy_above_hull_meV_per_atom": 0, "magnetic_order": "none"}, "notes_on_the_results": {"notes": ["ε∞ is 2.90 and ε₀ is 6.89, and 1/ε∞ − 1/ε₀, as a mean over directions, is 0.200. The longitudinal polar modes that screen most lie between 16 and 188 meV. One mean stands for them only roughly.", "Electrons, at a point near k = (0.25, 0, 0): the conductivity mass is 0.51, and α uses ⟨√m⟩² = 0.51. Summed over the polar modes, α is 2.68, and with a mean phonon of 49 meV the length √(ħ/2mω) is 12.3 Å. The polaron is bound by 135 meV, and its mass is 0.90. The conductivity mass and the polaron's mass are unsure, since they depend on how the band is interpolated and averaged between the calculated directions. None of these numbers for the electrons counts as a value, since in r²SCAN another valley, or a flat stretch of the band, lies within 0.05 eV of their edge, and the model leaves that out. By another interpolation of the bands, summed over the whole zone with any other valleys, the conductivity mass is about 0.59 instead.", "Holes, at a point near k = (0, 0.2, 0): the conductivity mass is 2.7, and α uses ⟨√m⟩² = 2.8. Summed over the polar modes, α is 6.29, and with a mean phonon of 49 meV the length √(ħ/2mω) is 5.3 Å. The polaron is bound by 346 meV, and its mass is 36. With the band's anisotropy, the coupling adds to the polaron's mass, to first order, as α = 8.08 would in a round band. By direction and band, the masses run from about 1.1 to 8.6 or more, so one mass stands for them only roughly. The polaron's binding and mass count as no value, since so strongly coupled a carrier may well trap itself and hop, which a large polaron's model doesn't describe.", "Each band within 0.12 eV of an edge is calculated out to 0.4 Å⁻¹ from it, and interpolated smoothly between the calculated directions. The conductivity mass is from the carriers' mean squared speed in those bands, by Boltzmann's weights. Their kT is set to two fifths of the phonons' energy, so that a parabolic band's current would be carried at that energy.", "For the coupling and the range of masses, a band is taken as a parabola in each direction, which understates α and the polaron's mass where it flattens further out. Where it doesn't reach the phonons' energy, the parabola is fitted where it comes nearest to that, and is rough. In the coupling, a split-off band counts by its Boltzmann factor at 300 K, or is left out if it's over 0.04 eV away and flat in some direction. A polaron's mass is the conductivity mass times the factor that Feynman's whole solution gives for the ellipsoid that best fits its band."]}, "run_times": {"this_property": ["r²SCAN DFPT Γ-point phonons, permittivity and Born charges with their ground state (28 atoms, 24 k-points, further k-points of its own for the field's response): 58 s on 16 vCPUs (AMD EPYC).", "r²SCAN single point with band energies, 2 runs (28 atoms, 24 k-points, bands at 98 k-points): 19 to 21 s each on 16 vCPUs (AMD EPYC).", "r²SCAN single point with band energies, 2 runs (28 atoms, 24 k-points, bands at 4 k-points): 14 to 15 s each on 4 vCPUs (AMD EPYC).", "Together these used 28 vCPU-minutes."]}}